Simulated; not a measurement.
{"formula": "C9H18N2O2", "space_group": "P-1", "property": "relaxed structure and formation energy", "method": {"name": "r²SCAN+rVV10", "program": "dft", "known_error": "On molecular and organic crystals with hydrogen in our tests, none with a Hubbard U, it put 14 formation energies 0.1 eV per atom below their measured enthalpies, and made volumes 5% too small, on average. Its competing phases and elements may have used any of our builds. Put on one zero, their energies agreed within 0.13 meV per atom in nine of ten, but about one magnetic run in fifty ended in another state."}, "notes": ["The hull is built from a list of measured and predicted phases of these elements, in the same method. Most of those were relaxed by a learned potential and then loosely by DFT, which in a few left the potential's cell as it was.", "The formation energy leaves out zero-point energy, which matters with so much hydrogen, and in our tests those of compounds rich in N–H bonds lay 0.06 to 0.19 eV per atom below their measured enthalpies.", "The cohesive energy is relative to free atoms, and not to free molecules.", "An organic compound can lie far above the hull and still keep, since its bonds change only over high barriers.", "The groups are judged by their atoms' distances, and leave out bonds to metals.", "A label such as C1 counts that element's sites, in the structure's order.", "The formation energy is relative to graphite, H₂ molecules, O₂ molecules and N₂ molecules.", "Our list of phases has no other structure of this formula, so none was compared.", "In a crystal of molecules, the gap in r²SCAN+rVV10 was typically 35 to 45% narrower than by G₀W₀ in our tests."], "values": {"formation_energy_eV_per_atom": -0.318, "energy_above_hull_meV_per_atom": 70, "cohesive_energy_eV_per_atom": 4.41, "band_gap_eV": 4.57, "gap_is_direct": false, "least_direct_gap_eV": 4.68, "density_g_per_cm3": 1.25, "volume_Å3_per_atom": 7.96, "magnetic_order": "none", "covalent_groups_of_non_metals_per_formula_unit": {"C9H18N2O2": 1}, "dimensions_of_bonding": 0, "is_polar": false, "nearest_neighbours_Å": {"H–N": 1.02, "C–H": 1.09, "C–O": 1.23}, "neighbours": {"C1 and C5": "2 H at 1.09 to 1.10 Å (107° apart) and 2 C at 1.51 to 1.53 Å (C–C–C 111 to 115°)", "C2, C6 and C9": "3 H at 1.09 to 1.10 Å and 1 C at 1.52 to 1.53 Å", "C3": "1 O at 1.23 Å, 1 N at 1.36 Å and 1 C at 1.51 Å", "C4": "1 H at 1.10 Å and 3 C at 1.53 Å", "C7": "1 O at 1.24 Å and 2 N at 1.33 and 1.40 Å", "C8": "2 H at 1.09 Å (108° apart), 1 N at 1.45 Å and 1 C at 1.52 Å (N–C–C 112°)", "H1 and H18": "1 N at 1.02 to 1.03 Å, facing 1 O at 1.76 to 1.95 Å (N–H···O 130 to 177°)", "H2, H3, H4, H5, H6, H7, H8, H9, H10, H11, H12, H13, H14, H15, H16 and H17": "1 C at 1.09 to 1.10 Å", "O1 and O2": "1 C at 1.23 to 1.24 Å", "N1 and N2": "1 H at 1.02 to 1.03 Å and 2 C at 1.33 to 1.45 Å (C–N–C 121 to 129°)"}, "lowest_mixture_of_other_formulas": [{"formula": "NH3·H2O", "space_group": "Pbca", "share_of_atoms": 0.452, "formation_energy_eV_per_atom": -0.675}, {"formula": "CH4", "space_group": "I-43m", "share_of_atoms": 0.323, "formation_energy_eV_per_atom": -0.258, "structure_is_from": "the Materials Project"}, {"formula": "C", "share_of_atoms": 0.226}], "energy_above_that_mixture_meV_per_atom": 70}, "structure": {"cell": {"a": 4.855, "b": 8.549, "c": 11.921, "alpha": 91.11, "beta": 93.38, "gamma": 91.57}, "sites": [["C", "2i", 0.0556, 0.3888, 0.294], ["C", "2i", 0.0707, 0.1082, 0.3576], ["C", "2i", 0.0934, 0.6614, 0.9089], ["C", "2i", 0.104, 0.7467, 0.6553], ["C", "2i", 0.1491, 0.3566, 0.1756], ["C", "2i", 0.203, 0.6954, 0.5416], ["C", "2i", 0.3091, 0.8515, 0.051], ["C", "2i", 0.3066, 0.2106, 0.8202], ["C", "2i", 0.4366, 0.2428, 0.7096], ["H", "2i", 0.0298, 0.1157, 0.055], ["H", "2i", 0.0709, 0.5071, 0.7078], ["H", "2i", 0.0455, 0.9861, 0.6045], ["H", "2i", 0.0271, 0.6605, 0.4841], ["H", "2i", 0.1387, 0.0646, 0.2774], ["H", "2i", 0.1267, 0.2824, 0.8293], ["H", "2i", 0.2383, 0.4178, 0.3497], ["H", "2i", 0.2549, 0.1349, 0.4129], ["H", "2i", 0.2721, 0.4567, 0.1489], ["H", "2i", 0.2791, 0.2547, 0.173], ["H", "2i", 0.2414, 0.0878, 0.8241], ["H", "2i", 0.2859, 0.7771, 0.7117], ["H", "2i", 0.29, 0.2154, 0.6385], ["H", "2i", 0.3158, 0.7902, 0.5026], ["H", "2i", 0.3377, 0.5952, 0.5489], ["H", "2i", 0.3824, 0.8285, 0.2988], ["H", "2i", 0.5009, 0.3659, 0.7052], ["H", "2i", 0.5046, 0.6454, 0.0448], ["O", "2i", 0.2555, 0.5551, 0.9256], ["O", "2i", 0.2868, 0.9831, 0.0945], ["N", "2i", 0.1183, 0.8031, 0.9639], ["N", "2i", 0.5032, 0.7521, 0.0838]], "relaxed_in": "r²SCAN+rVV10", "before_relaxation": {"source": "a measured one from the Crystallography Open Database", "space_group": "P-1", "cell": {"a": 4.975, "b": 8.704, "c": 12.204, "alpha": 90.32, "beta": 93.02, "gamma": 90.62}, "sites": [["C", "2i", 0.0489, 0.3852, 0.2907], ["C", "2i", 0.0535, 0.1088, 0.3561], ["C", "2i", 0.0982, 0.6646, 0.9095], ["C", "2i", 0.1114, 0.7452, 0.6588], ["C", "2i", 0.1398, 0.3509, 0.1743], ["C", "2i", 0.2109, 0.6916, 0.5476], ["C", "2i", 0.3042, 0.849, 0.0511], ["C", "2i", 0.3177, 0.2138, 0.8225], ["C", "2i", 0.4395, 0.2451, 0.7123], ["H", "2i", 0.006, 0.128, 0.0538], ["H", "2i", 0.055, 0.523, 0.7125], ["H", "2i", 0.055, 0.974, 0.6086], ["H", "2i", 0.06, 0.668, 0.496], ["H", "2i", 0.122, 0.065, 0.283], ["H", "2i", 0.16, 0.2767, 0.8308], ["H", "2i", 0.212, 0.405, 0.3406], ["H", "2i", 0.222, 0.131, 0.407], ["H", "2i", 0.245, 0.439, 0.1487], ["H", "2i", 0.248, 0.2602, 0.1735], ["H", "2i", 0.269, 0.107, 0.826], ["H", "2i", 0.275, 0.768, 0.7098], ["H", "2i", 0.304, 0.221, 0.6502], ["H", "2i", 0.315, 0.776, 0.5162], ["H", "2i", 0.325, 0.603, 0.5566], ["H", "2i", 0.4, 0.821, 0.2955], ["H", "2i", 0.495, 0.355, 0.7097], ["H", "2i", 0.497, 0.662, 0.0535], ["O", "2i", 0.2584, 0.5597, 0.9254], ["O", "2i", 0.2797, 0.9783, 0.0929], ["N", "2i", 0.1175, 0.803, 0.9645], ["N", "2i", 0.4931, 0.7495, 0.0839]]}}, "measured": ["Measured at 98 K: a = 4.975 Å, b = 8.704 Å, c = 12.204 Å, α = 90.32°, β = 93.02° and γ = 90.62° (Hashizume et al., Acta Crystallographica B, 2003; COD 2103886). The relaxed volume is 6.5% smaller. In the measured cell, the relaxed fractional coordinates put every atom but H within 0.09 Å of its measured place, and every H within 0.23 Å. A measured place of H is often rough, above all where it was found with X-rays, which hardly see H and put it too near the atom that it is bonded to."], "notes_on_the_results": {"notes": ["DFT reaches this structure both by itself and after a learned potential has taken the relaxation's first steps. No distortion of lower symmetry was looked for, except any that an order of spins or orbitals brings, so the crystal may be unstable against one.", "Its volume ends 6% smaller than in the measured structure from which it began. The calculation leaves out thermal and zero-point expansion.", "The strongest bonds, judged by their lengths, form separate C₉H₁₈O₂N₂ groups, and the shortest contact between those is H–O at 1.76 Å. Between atoms other than H it is O–N at 2.79 Å.", "No moments survive from a start with parallel spins.", "The band gap is indirect, from the zone-boundary point k = (0, 0.5, −0.5) to the zone-boundary point k = (−0.5, 0.5, 0.5). The least direct gap lies at a point near k = (0.49, 0.44, −0.38). Here k is in the reciprocal axes of the conventional cell."]}, "run_times": {"relaxation_and_ground_state": ["The learned potential PET-MAD, first guess at the structure, which DFT may not use (62 atoms): 47 s on 4 vCPUs (AMD EPYC).", "r²SCAN+rVV10 single point, 2 runs (62 atoms, 20 k-points, spin-polarised): 14 to 15 s each on 16 vCPUs (AMD EPYC).", "r²SCAN+rVV10 relaxation, 4 runs (62 atoms): from 12 s (20 k-points, 2 steps) to 26 s (20 k-points, 13 steps) on 16 vCPUs (AMD EPYC), summing to 80 s.", "r²SCAN+rVV10 single point with band energies, 3 runs (62 atoms, 20 k-points): from 11 s (bands at 81 k-points) to 16 s (bands at 60 k-points) on 16 vCPUs (AMD EPYC), summing to 41 s.", "Together these used 43 vCPU-minutes."]}}